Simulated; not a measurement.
{"material": "amorphous Ta₀.₉Ga₀.₁O₂.₄ on GaN", "family": "amorphous insulators on GaN and silicon carbide", "design": {"channel": "GaN", "host": "Ta", "guest": "Ga", "share": 0.1, "nitrogen": 0}, "what": "one periodic stack of amorphous Ta₀.₉Ga₀.₁O₂.₄ and GaN(0001), with two interfaces", "formula": "Ga123Ta27H18N120O81", "method": "Quenched from the melt with the learned potential PET-MAD, and partly relaxed in r²SCAN with the channel's inner planes held. The barriers use this stack's line-up, HSE06 edges for the channel, and dielectric-dependent PBE0 edges for the vibrating glass. The channel is two mirrored halves, whose backs are capped with hydrogen and face each other across a gap.", "check_against_measurements": {"summary": "Barriers for holes were compared with 18 photoemission values from three groups, mostly of simple oxides on GaN. A change of insulator within one group's values was 0.63 eV off, against 1.03 eV for predicting no change, but among the metal oxides alone it was hardly better than predicting no change. Barriers for electrons failed the same check (1.6 eV off, no better than no change), and oxynitrides, the interface's own dipole and the other properties are unchecked.", "properties": {"barrier for holes": {"bar": "missed, with an error in a change of 0.63 eV, where 0.5 was allowed and predicting no change gives 1.03", "least_change_taken_as_resolved": "0.65 eV"}}, "failed": {"barrier for electrons": "an error in a change of 1.63 eV, against a bar of 0.50 and 1.60 for predicting no change"}}, "known_limit": "Against 12 measured cases on GaN and SiC, ten of this method's conduction edges were within about 0.8 eV, as often high as low. MgO's was about 3 eV too low, and that of an oxide of Al and Ti 1.5 eV too high. So a change in the barrier for electrons between insulators was no better than predicting none.", "caveats": ["By our own rule, a cell is partly crystallised if its cations' strongest Bragg peak is over half a perfect crystal's. Glassy ones have 0.15 to 0.4 of it, and some lie between.", "The hybrid's gaps of these glasses can miss those of real films by about 2 eV either way. Silica's is 9.9 eV against a measured 8.9 (Afanas'ev and Stesmans, 2000), and MgO's barriers on GaN are 2.3 eV for holes and 0.1 for electrons, against a measured 1.2 and 2.8 (Supardan and colleagues, 2019)."], "against_photoemission": "This very pair wasn't compared. In the check's Ta₂O₅ on GaN, the insulator's conduction edge over the channel's valence edge is 0.78 eV above one group's measured value, and the barrier for holes is 0.44 eV above one group's measured value. This design may miss by another amount.", "quench_ps": 13.8, "partly_crystallised": false, "strongest_bragg_peak_of_the_cations": 0.309, "barriers_ev": {"electrons": 1.044, "holes": 1.459}, "r2scan_gap_at_one_k_point_ev": 2.274, "largest_force_left_ev_angstrom": 0.067, "structure_from_learned_potential": {"lattice_angstrom": [[9.567, 5.524, 0.0], [-9.567, 5.524, 0.0], [0.0, 0.0, 46.28]], "sites_fractional": [["Ga", 0.0036, 0.5011, 0.6074], ["Ga", 0.1684, 0.8348, 0.6044], ["Ga", 0.9972, 0.0026, 0.6053], ["Ga", 0.1644, 0.3327, 0.6069], ["Ga", 0.3352, 0.6664, 0.6039], ["Ga", 0.3321, 0.1684, 0.6037], ["Ga", 0.5, 0.5006, 0.6063], ["Ga", 0.6681, 0.8338, 0.6092], ["Ga", 0.498, 0.0009, 0.6055], ["Ga", 0.6682, 0.3359, 0.6058], ["Ga", 0.8342, 0.6705, 0.6068], ["Ga", 0.8253, 0.1662, 0.6063], ["N", 0.1676, 0.6664, 0.5916], ["N", 0.3334, 0.0025, 0.5913], ["N", 0.1634, 0.1678, 0.5915], ["N", 0.332, 0.4956, 0.5919], ["N", 0.5037, 0.8353, 0.5934], ["N", 0.5014, 0.3358, 0.5923], ["N", 0.6655, 0.6692, 0.5927], ["N", 0.8286, 0.999, 0.5929], ["N", 0.6631, 0.1681, 0.5912], ["N", 0.8375, 0.504, 0.5936], ["N", 0.0005, 0.8367, 0.5927], ["N", 0.9967, 0.3307, 0.5932], ["Ga", 0.1663, 0.6661, 0.5498], ["Ga", 0.3337, 0.0003, 0.5496], ["Ga", 0.1657, 0.1671, 0.5498], ["Ga", 0.3331, 0.4984, 0.55], ["Ga", 0.5017, 0.834, 0.5505], ["Ga", 0.5008, 0.3342, 0.5501], ["Ga", 0.6665, 0.6677, 0.5506], ["Ga", 0.832, 0.9994, 0.5506], ["Ga", 0.6664, 0.1669, 0.5498], ["Ga", 0.8344, 0.5008, 0.5508], ["Ga", 0.9998, 0.8338, 0.5502], ["Ga", 0.9996, 0.3328, 0.5507], ["N", 0.0, 0.5, 0.5363], ["N", 0.1667, 0.8333, 0.5363], ["N", 0.0, 0.0, 0.5363], ["N", 0.1667, 0.3333, 0.5363], ["N", 0.3333, 0.6667, 0.5363], ["N", 0.3333, 0.1667, 0.5363], ["N", 0.5, 0.5, 0.5363], ["N", 0.6667, 0.8333, 0.5363], ["N", 0.5, 0.0, 0.5363], ["N", 0.6667, 0.3333, 0.5363], ["N", 0.8333, 0.6667, 0.5363], ["N", 0.8333, 0.1667, 0.5363], ["Ga", 0.0, 0.5, 0.494], ["Ga", 0.1667, 0.8333, 0.494], ["Ga", 0.0, 0.0, 0.494], ["Ga", 0.1667, 0.3333, 0.494], ["Ga", 0.3333, 0.6667, 0.494], ["Ga", 0.3333, 0.1667, 0.494], ["Ga", 0.5, 0.5, 0.494], ["Ga", 0.6667, 0.8333, 0.494], ["Ga", 0.5, 0.0, 0.494], ["Ga", 0.6667, 0.3333, 0.494], ["Ga", 0.8333, 0.6667, 0.494], ["Ga", 0.8333, 0.1667, 0.494], ["N", 0.1667, 0.6667, 0.4802], ["N", 0.3333, 1.0, 0.4802], ["N", 0.1667, 0.1667, 0.4802], ["N", 0.3333, 0.5, 0.4802], ["N", 0.5, 0.8333, 0.4802], ["N", 0.5, 0.3333, 0.4802], ["N", 0.6667, 0.6667, 0.4802], ["N", 0.8333, 1.0, 0.4802], ["N", 0.6667, 0.1667, 0.4802], ["N", 0.8333, 0.5, 0.4802], ["N", 0.0, 0.8333, 0.4802], ["N", 1.0, 0.3333, 0.4802], ["Ga", 0.1667, 0.6667, 0.4379], ["Ga", 0.3333, 1.0, 0.4379], ["Ga", 0.1667, 0.1667, 0.4379], ["Ga", 0.3333, 0.5, 0.4379], ["Ga", 0.5, 0.8333, 0.4379], ["Ga", 0.5, 0.3333, 0.4379], ["Ga", 0.6667, 0.6667, 0.4379], ["Ga", 0.8333, 1.0, 0.4379], ["Ga", 0.6667, 0.1667, 0.4379], ["Ga", 0.8333, 0.5, 0.4379], ["Ga", 0.0, 0.8333, 0.4379], ["Ga", 1.0, 0.3333, 0.4379], ["N", 0.0, 0.5, 0.4241], ["N", 0.1667, 0.8333, 0.4241], ["N", 0.0, 0.0, 0.4241], ["N", 0.1667, 0.3333, 0.4241], ["N", 0.3333, 0.6667, 0.4241], ["N", 0.3333, 0.1667, 0.4241], ["N", 0.5, 0.5, 0.4241], ["N", 0.6667, 0.8333, 0.4241], ["N", 0.5, 0.0, 0.4241], ["N", 0.6667, 0.3333, 0.4241], ["N", 0.8333, 0.6667, 0.4241], ["N", 0.8333, 0.1667, 0.4241], ["Ga", 0.0, 0.5, 0.3818], ["Ga", 0.1667, 0.8333, 0.3818], ["Ga", 0.0, 0.0, 0.3818], ["Ga", 0.1667, 0.3333, 0.3818], ["Ga", 0.3333, 0.6667, 0.3818], ["Ga", 0.3333, 0.1667, 0.3818], ["Ga", 0.5, 0.5, 0.3818], ["Ga", 0.6667, 0.8333, 0.3818], ["Ga", 0.5, 0.0, 0.3818], ["Ga", 0.6667, 0.3333, 0.3818], ["Ga", 0.8333, 0.6667, 0.3818], ["Ga", 0.8333, 0.1667, 0.3818], ["N", 0.1667, 0.6667, 0.368], ["N", 0.3333, 1.0, 0.368], ["N", 0.1667, 0.1667, 0.368], ["N", 0.3333, 0.5, 0.368], ["N", 0.5, 0.8333, 0.368], ["N", 0.5, 0.3333, 0.368], ["N", 0.6667, 0.6667, 0.368], ["N", 0.8333, 1.0, 0.368], ["N", 0.6667, 0.1667, 0.368], ["N", 0.8333, 0.5, 0.368], ["N", 0.0, 0.8333, 0.368], ["N", 1.0, 0.3333, 0.368], ["H", 0.3333, 1.0, 0.3459], ["H", 0.1667, 0.1667, 0.3459], ["H", 0.3333, 0.5, 0.3459], ["H", 0.5, 0.8333, 0.3459], ["H", 0.6667, 0.6667, 0.3459], ["H", 0.6667, 0.1667, 0.3459], ["H", 0.8333, 0.5, 0.3459], ["H", 0.0, 0.8333, 0.3459], ["H", 1.0, 0.3333, 0.3459], ["Ga", 0.9958, 0.4989, 0.9991], ["Ga", 0.1669, 0.8321, 0.999], ["Ga", 0.0078, 0.0061, 0.9984], ["Ga", 0.1676, 0.3365, 0.0018], ["Ga", 0.3334, 0.666, 0.0019], ["Ga", 0.3367, 0.1741, 0.9989], ["Ga", 0.5013, 0.5033, 0.0019], ["Ga", 0.6692, 0.8346, 0.0007], ["Ga", 0.4989, 0.0001, 0.9997], ["Ga", 0.6653, 0.3386, 0.0018], ["Ga", 0.8342, 0.669, 0.9997], ["Ga", 0.8297, 0.1741, 0.9961], ["N", 0.1638, 0.665, 0.0138], ["N", 0.3315, 0.0022, 0.0123], ["N", 0.17, 0.1703, 0.0146], ["N", 0.3338, 0.5018, 0.0151], ["N", 0.5026, 0.8355, 0.0141], ["N", 0.4989, 0.3353, 0.0152], ["N", 0.6707, 0.6704, 0.0146], ["N", 0.8373, 0.0078, 0.0109], ["N", 0.6633, 0.1675, 0.0133], ["N", 0.8338, 0.5036, 0.0146], ["N", 0.0026, 0.8369, 0.0129], ["N", 0.997, 0.3338, 0.0129], ["Ga", 0.1656, 0.6662, 0.0559], ["Ga", 0.3329, 0.0005, 0.0553], ["Ga", 0.1674, 0.1667, 0.0561], ["Ga", 0.3334, 0.5, 0.0567], ["Ga", 0.5007, 0.8339, 0.0562], ["Ga", 0.4994, 0.333, 0.0566], ["Ga", 0.6678, 0.6672, 0.0564], ["Ga", 0.8349, 0.0024, 0.0547], ["Ga", 0.6666, 0.1665, 0.0556], ["Ga", 0.8338, 0.5009, 0.0562], ["Ga", 0.0006, 0.8341, 0.0554], ["Ga", 0.9988, 0.3332, 0.0554], ["N", 0.0, 0.5, 0.0699], ["N", 0.1667, 0.8333, 0.0699], ["N", 0.0, 0.0, 0.0699], ["N", 0.1667, 0.3333, 0.0699], ["N", 0.3333, 0.6667, 0.0699], ["N", 0.3333, 0.1667, 0.0699], ["N", 0.5, 0.5, 0.0699], ["N", 0.6667, 0.8333, 0.0699], ["N", 0.5, 0.0, 0.0699], ["N", 0.6667, 0.3333, 0.0699], ["N", 0.8333, 0.6667, 0.0699], ["N", 0.8333, 0.1667, 0.0699], ["Ga", 0.0, 0.5, 0.1122], ["Ga", 0.1667, 0.8333, 0.1122], ["Ga", 0.0, 0.0, 0.1122], ["Ga", 0.1667, 0.3333, 0.1122], ["Ga", 0.3333, 0.6667, 0.1122], ["Ga", 0.3333, 0.1667, 0.1122], ["Ga", 0.5, 0.5, 0.1122], ["Ga", 0.6667, 0.8333, 0.1122], ["Ga", 0.5, 0.0, 0.1122], ["Ga", 0.6667, 0.3333, 0.1122], ["Ga", 0.8333, 0.6667, 0.1122], ["Ga", 0.8333, 0.1667, 0.1122], ["N", 0.1667, 0.6667, 0.1261], ["N", 0.3333, 1.0, 0.1261], ["N", 0.1667, 0.1667, 0.1261], ["N", 0.3333, 0.5, 0.1261], ["N", 0.5, 0.8333, 0.1261], ["N", 0.5, 0.3333, 0.1261], ["N", 0.6667, 0.6667, 0.1261], ["N", 0.8333, 1.0, 0.1261], ["N", 0.6667, 0.1667, 0.1261], ["N", 0.8333, 0.5, 0.1261], ["N", 0.0, 0.8333, 0.1261], ["N", 1.0, 0.3333, 0.1261], ["Ga", 0.1667, 0.6667, 0.1684], ["Ga", 0.3333, 1.0, 0.1684], ["Ga", 0.1667, 0.1667, 0.1684], ["Ga", 0.3333, 0.5, 0.1684], ["Ga", 0.5, 0.8333, 0.1684], ["Ga", 0.5, 0.3333, 0.1684], ["Ga", 0.6667, 0.6667, 0.1684], ["Ga", 0.8333, 1.0, 0.1684], ["Ga", 0.6667, 0.1667, 0.1684], ["Ga", 0.8333, 0.5, 0.1684], ["Ga", 0.0, 0.8333, 0.1684], ["Ga", 1.0, 0.3333, 0.1684], ["N", 0.0, 0.5, 0.1822], ["N", 0.1667, 0.8333, 0.1822], ["N", 0.0, 0.0, 0.1822], ["N", 0.1667, 0.3333, 0.1822], ["N", 0.3333, 0.6667, 0.1822], ["N", 0.3333, 0.1667, 0.1822], ["N", 0.5, 0.5, 0.1822], ["N", 0.6667, 0.8333, 0.1822], ["N", 0.5, 0.0, 0.1822], ["N", 0.6667, 0.3333, 0.1822], ["N", 0.8333, 0.6667, 0.1822], ["N", 0.8333, 0.1667, 0.1822], ["Ga", 0.0, 0.5, 0.2245], ["Ga", 0.1667, 0.8333, 0.2245], ["Ga", 0.0, 0.0, 0.2245], ["Ga", 0.1667, 0.3333, 0.2245], ["Ga", 0.3333, 0.6667, 0.2245], ["Ga", 0.3333, 0.1667, 0.2245], ["Ga", 0.5, 0.5, 0.2245], ["Ga", 0.6667, 0.8333, 0.2245], ["Ga", 0.5, 0.0, 0.2245], ["Ga", 0.6667, 0.3333, 0.2245], ["Ga", 0.8333, 0.6667, 0.2245], ["Ga", 0.8333, 0.1667, 0.2245], ["N", 0.1667, 0.6667, 0.2383], ["N", 0.3333, 1.0, 0.2383], ["N", 0.1667, 0.1667, 0.2383], ["N", 0.3333, 0.5, 0.2383], ["N", 0.5, 0.8333, 0.2383], ["N", 0.5, 0.3333, 0.2383], ["N", 0.6667, 0.6667, 0.2383], ["N", 0.8333, 1.0, 0.2383], ["N", 0.6667, 0.1667, 0.2383], ["N", 0.8333, 0.5, 0.2383], ["N", 0.0, 0.8333, 0.2383], ["N", 1.0, 0.3333, 0.2383], ["H", 0.3333, 1.0, 0.2603], ["H", 0.1667, 0.1667, 0.2603], ["H", 0.3333, 0.5, 0.2603], ["H", 0.5, 0.8333, 0.2603], ["H", 0.6667, 0.6667, 0.2603], ["H", 0.6667, 0.1667, 0.2603], ["H", 0.8333, 0.5, 0.2603], ["H", 0.0, 0.8333, 0.2603], ["H", 1.0, 0.3333, 0.2603], ["O", 0.1698, 0.3248, 0.8108], ["Ta", 0.8333, 0.2731, 0.8586], ["O", 0.2285, 0.6849, 0.688], ["O", 0.6788, 0.8183, 0.9609], ["O", 0.3342, 0.6739, 0.9626], ["O", 0.9226, 0.12, 0.6969], ["O", 0.9325, 0.4099, 0.7145], ["O", 0.4901, 0.0075, 0.6451], ["O", 0.9561, 0.4916, 0.9596], ["O", 0.5996, 0.9334, 0.7812], ["O", 0.1468, 0.7538, 0.8591], ["Ta", 0.3506, 0.8127, 0.9381], ["O", 0.4907, 0.2888, 0.8403], ["Ta", 0.6611, 0.1177, 0.796], ["O", 0.138, 0.0648, 0.8984], ["O", 0.4342, 0.9809, 0.8057], ["Ta", 0.9901, 0.6656, 0.9366], ["O", 0.7158, 0.4117, 0.7412], ["O", 0.0007, 0.218, 0.753], ["O", 0.9917, 0.0436, 0.645], ["O", 0.3402, 0.3289, 0.9137], ["O", 0.4891, 0.4907, 0.7572], ["Ta", 0.1827, 0.9241, 0.883], ["O", 0.9251, 0.799, 0.7963], ["O", 0.1318, 0.9845, 0.7428], ["O", 0.8734, 0.2624, 0.8063], ["O", 0.7477, 0.1713, 0.7572], ["Ta", 0.1697, 0.166, 0.667], ["O", 0.4152, 0.7381, 0.744], ["O", 0.7868, 0.2447, 0.8968], ["Ga", 0.829, 0.0251, 0.6636], ["O", 0.3555, 0.2187, 0.9589], ["O", 0.2624, 0.4749, 0.7623], ["O", 0.0679, 0.0365, 0.9602], ["O", 0.8665, 0.6883, 0.9597], ["O", 0.7288, 0.5612, 0.6967], ["O", 0.3809, 0.6707, 0.8042], ["O", 0.3492, 0.6487, 0.8629], ["O", 0.1724, 0.331, 0.9622], ["O", 0.1846, 0.8314, 0.643], ["Ta", 0.8434, 0.8396, 0.8281], ["O", 0.6997, 0.1439, 0.7001], ["O", 0.5521, 0.655, 0.703], ["O", 0.3499, 0.6365, 0.6425], ["O", 0.3056, 0.1827, 0.6426], ["Ga", 0.5662, 0.3626, 0.7643], ["O", 0.9784, 0.9325, 0.8566], ["O", 0.046, 0.4968, 0.6459], ["O", 0.602, 0.5796, 0.9123], ["O", 0.7801, 0.4061, 0.8459], ["Ta", 0.3526, 0.4368, 0.7929], ["Ta", 0.666, 0.6466, 0.6696], ["O", 0.463, 0.1721, 0.689], ["Ta", 0.2055, 0.5309, 0.6669], ["Ta", 0.8645, 0.5454, 0.7205], ["O", 0.5716, 0.2218, 0.7919], ["Ta", 0.169, 0.8197, 0.6826], ["O", 0.6673, 0.8303, 0.8341], ["O", 0.3027, 0.9256, 0.7128], ["O", 0.777, 0.1376, 0.645], ["O", 0.1751, 0.6462, 0.9133], ["Ta", 0.3088, 0.1018, 0.7175], ["O", 0.7873, 0.8974, 0.9023], ["O", 0.9907, 0.688, 0.6919], ["Ta", 0.5078, 0.3886, 0.934], ["O", 0.6709, 0.321, 0.6453], ["O", 0.2567, 0.2375, 0.7028], ["O", 0.1714, 0.3349, 0.6488], ["O", 0.8201, 0.6882, 0.6454], ["O", 0.6948, 0.8392, 0.6521], ["O", 0.2646, 0.4772, 0.7024], ["O", 0.9224, 0.1495, 0.8598], ["O", 0.201, 0.0042, 0.7982], ["O", 0.4288, 0.2034, 0.7459], ["Ta", 0.172, 0.6122, 0.8738], ["O", 0.4841, 0.5247, 0.8252], ["O", 0.6753, 0.4851, 0.7948], ["O", 0.9091, 0.0235, 0.8041], ["O", 0.2201, 0.7928, 0.7739], ["O", 0.7607, 0.6575, 0.8448], ["Ta", 0.7774, 0.3389, 0.9339], ["O", 0.0188, 0.1904, 0.916], ["Ta", 0.4004, 0.813, 0.7802], ["Ta", 0.1782, 0.2019, 0.9385], ["O", 0.9603, 0.6804, 0.7489], ["O", 0.3656, 0.2759, 0.7928], ["O", 0.6069, 0.3155, 0.9135], ["O", 0.0314, 0.4367, 0.8615], ["O", 0.5281, 0.5178, 0.6463], ["Ta", 0.0854, 0.8537, 0.7714], ["O", 0.2931, 0.0394, 0.8515], ["O", 0.023, 0.7922, 0.9059], ["O", 0.6597, 0.3667, 0.9625], ["O", 0.1491, 0.9925, 0.6834], ["O", 0.7972, 0.2108, 0.9581], ["Ta", 0.3769, 0.1215, 0.8157], ["O", 0.4903, 0.7877, 0.915], ["O", 0.4674, 0.9654, 0.9602], ["O", 0.6764, 0.1244, 0.8378], ["O", 0.3163, 0.928, 0.9065], ["Ga", 0.4904, 0.6873, 0.8377], ["Ta", 0.9559, 0.0518, 0.8881], ["Ta", 0.403, 0.5701, 0.7303], ["O", 0.5134, 0.5127, 0.9631], ["Ta", 0.9967, 0.2068, 0.7931], ["O", 0.1691, 0.7929, 0.9584], ["Ta", 0.8634, 0.2189, 0.7239], ["Ta", 0.636, 0.7558, 0.924], ["O", 0.8794, 0.5114, 0.9118], ["Ta", 0.6004, 0.1614, 0.668], ["Ta", 0.6531, 0.4632, 0.8332]]}, "structure_after_r2scan": {"lattice_angstrom": [[9.567, 5.524, 0.0], [-9.567, 5.524, 0.0], [0.0, 0.0, 46.28]], "sites_fractional": [["Ga", 0.0021, 0.4978, 0.6072], ["Ga", 0.1674, 0.8313, 0.6049], ["Ga", 0.9978, 0.001, 0.6054], ["Ga", 0.1637, 0.3304, 0.6072], ["Ga", 0.3341, 0.6648, 0.6047], ["Ga", 0.332, 0.1667, 0.6041], ["Ga", 0.5002, 0.4985, 0.6064], ["Ga", 0.6684, 0.8309, 0.6095], ["Ga", 0.4979, 0.9983, 0.6055], ["Ga", 0.6679, 0.333, 0.6059], ["Ga", 0.8339, 0.6679, 0.6064], ["Ga", 0.8253, 0.1631, 0.6065], ["N", 0.167, 0.6638, 0.5917], ["N", 0.3324, 0.9999, 0.5918], ["N", 0.164, 0.1666, 0.5917], ["N", 0.3319, 0.4947, 0.5925], ["N", 0.5032, 0.8324, 0.5936], ["N", 0.5013, 0.3336, 0.5924], ["N", 0.6653, 0.6669, 0.5926], ["N", 0.8289, 0.9966, 0.5929], ["N", 0.6631, 0.1655, 0.5913], ["N", 0.8365, 0.5011, 0.5934], ["N", 0.0008, 0.8351, 0.5928], ["N", 0.9964, 0.3279, 0.5931], ["Ga", 0.1663, 0.6658, 0.5499], ["Ga", 0.3335, 0.0, 0.5498], ["Ga", 0.1659, 0.1671, 0.5499], ["Ga", 0.333, 0.4985, 0.5503], ["Ga", 0.5016, 0.8335, 0.5507], ["Ga", 0.5007, 0.3339, 0.5502], ["Ga", 0.6664, 0.6675, 0.5506], ["Ga", 0.8319, 0.9992, 0.5506], ["Ga", 0.6665, 0.1667, 0.5499], ["Ga", 0.8342, 0.5003, 0.5507], ["Ga", 1.0, 0.8337, 0.5503], ["Ga", 0.9995, 0.3324, 0.5507], ["N", 0.0, 0.5, 0.5363], ["N", 0.1667, 0.8333, 0.5363], ["N", 0.0, 0.0, 0.5363], ["N", 0.1667, 0.3333, 0.5363], ["N", 0.3333, 0.6667, 0.5363], ["N", 0.3333, 0.1667, 0.5363], ["N", 0.5, 0.5, 0.5363], ["N", 0.6667, 0.8333, 0.5363], ["N", 0.5, 0.0, 0.5363], ["N", 0.6667, 0.3333, 0.5363], ["N", 0.8333, 0.6667, 0.5363], ["N", 0.8333, 0.1667, 0.5363], ["Ga", 0.0, 0.5, 0.494], ["Ga", 0.1667, 0.8333, 0.494], ["Ga", 0.0, 0.0, 0.494], ["Ga", 0.1667, 0.3333, 0.494], ["Ga", 0.3333, 0.6667, 0.494], ["Ga", 0.3333, 0.1667, 0.494], ["Ga", 0.5, 0.5, 0.494], ["Ga", 0.6667, 0.8333, 0.494], ["Ga", 0.5, 0.0, 0.494], ["Ga", 0.6667, 0.3333, 0.494], ["Ga", 0.8333, 0.6667, 0.494], ["Ga", 0.8333, 0.1667, 0.494], ["N", 0.1667, 0.6667, 0.4802], ["N", 0.3333, 1.0, 0.4802], ["N", 0.1667, 0.1667, 0.4802], ["N", 0.3333, 0.5, 0.4802], ["N", 0.5, 0.8333, 0.4802], ["N", 0.5, 0.3333, 0.4802], ["N", 0.6667, 0.6667, 0.4802], ["N", 0.8333, 1.0, 0.4802], ["N", 0.6667, 0.1667, 0.4802], ["N", 0.8333, 0.5, 0.4802], ["N", 0.0, 0.8333, 0.4802], ["N", 1.0, 0.3333, 0.4802], ["Ga", 0.1667, 0.6667, 0.4379], ["Ga", 0.3333, 1.0, 0.4379], ["Ga", 0.1667, 0.1667, 0.4379], ["Ga", 0.3333, 0.5, 0.4379], ["Ga", 0.5, 0.8333, 0.4379], ["Ga", 0.5, 0.3333, 0.4379], ["Ga", 0.6667, 0.6667, 0.4379], ["Ga", 0.8333, 1.0, 0.4379], ["Ga", 0.6667, 0.1667, 0.4379], ["Ga", 0.8333, 0.5, 0.4379], ["Ga", 0.0, 0.8333, 0.4379], ["Ga", 1.0, 0.3333, 0.4379], ["N", 0.0, 0.5, 0.4241], ["N", 0.1667, 0.8333, 0.4241], ["N", 0.0, 0.0, 0.4241], ["N", 0.1667, 0.3333, 0.4241], ["N", 0.3333, 0.6667, 0.4241], ["N", 0.3333, 0.1667, 0.4241], ["N", 0.5, 0.5, 0.4241], ["N", 0.6667, 0.8333, 0.4241], ["N", 0.5, 0.0, 0.4241], ["N", 0.6667, 0.3333, 0.4241], ["N", 0.8333, 0.6667, 0.4241], ["N", 0.8333, 0.1667, 0.4241], ["Ga", 0.0, 0.5, 0.3818], ["Ga", 0.1667, 0.8333, 0.3818], ["Ga", 0.0, 0.0, 0.3818], ["Ga", 0.1667, 0.3333, 0.3818], ["Ga", 0.3333, 0.6667, 0.3818], ["Ga", 0.3333, 0.1667, 0.3818], ["Ga", 0.5, 0.5, 0.3818], ["Ga", 0.6667, 0.8333, 0.3818], ["Ga", 0.5, 0.0, 0.3818], ["Ga", 0.6667, 0.3333, 0.3818], ["Ga", 0.8333, 0.6667, 0.3818], ["Ga", 0.8333, 0.1667, 0.3818], ["N", 0.1667, 0.6667, 0.368], ["N", 0.3333, 1.0, 0.368], ["N", 0.1667, 0.1667, 0.368], ["N", 0.3333, 0.5, 0.368], ["N", 0.5, 0.8333, 0.368], ["N", 0.5, 0.3333, 0.368], ["N", 0.6667, 0.6667, 0.368], ["N", 0.8333, 1.0, 0.368], ["N", 0.6667, 0.1667, 0.368], ["N", 0.8333, 0.5, 0.368], ["N", 0.0, 0.8333, 0.368], ["N", 1.0, 0.3333, 0.368], ["H", 0.3333, 1.0, 0.3459], ["H", 0.1667, 0.1667, 0.3459], ["H", 0.3333, 0.5, 0.3459], ["H", 0.5, 0.8333, 0.3459], ["H", 0.6667, 0.6667, 0.3459], ["H", 0.6667, 0.1667, 0.3459], ["H", 0.8333, 0.5, 0.3459], ["H", 0.0, 0.8333, 0.3459], ["H", 1.0, 0.3333, 0.3459], ["Ga", 0.9966, 0.4982, 0.9995], ["Ga", 0.1673, 0.831, 0.9989], ["Ga", 0.0091, 0.005, 0.9988], ["Ga", 0.1678, 0.3352, 0.0015], ["Ga", 0.3336, 0.6652, 0.0021], ["Ga", 0.3369, 0.173, 0.9991], ["Ga", 0.5019, 0.5025, 0.0017], ["Ga", 0.67, 0.8337, 0.0007], ["Ga", 0.499, 0.9986, 0.9996], ["Ga", 0.6658, 0.3379, 0.0017], ["Ga", 0.835, 0.668, 0.9999], ["Ga", 0.8302, 0.1728, 0.9965], ["N", 0.1646, 0.6647, 0.014], ["N", 0.332, 0.0011, 0.0122], ["N", 0.1709, 0.17, 0.0147], ["N", 0.3343, 0.5006, 0.0149], ["N", 0.5034, 0.8348, 0.0141], ["N", 0.4997, 0.3348, 0.0152], ["N", 0.6712, 0.6693, 0.0146], ["N", 0.8383, 0.007, 0.011], ["N", 0.6634, 0.1666, 0.0132], ["N", 0.8342, 0.5027, 0.0147], ["N", 0.0033, 0.8355, 0.0131], ["N", 0.9978, 0.3329, 0.0131], ["Ga", 0.1656, 0.6662, 0.056], ["Ga", 0.3328, 0.0004, 0.0553], ["Ga", 0.1676, 0.1669, 0.0562], ["Ga", 0.3334, 0.4998, 0.0566], ["Ga", 0.5008, 0.8339, 0.0562], ["Ga", 0.4995, 0.3331, 0.0565], ["Ga", 0.6678, 0.6669, 0.0563], ["Ga", 0.8349, 0.0022, 0.0547], ["Ga", 0.6664, 0.1664, 0.0556], ["Ga", 0.8337, 0.5008, 0.0563], ["Ga", 0.0007, 0.8338, 0.0555], ["Ga", 0.9991, 0.3331, 0.0555], ["N", 0.0, 0.5, 0.0699], ["N", 0.1667, 0.8333, 0.0699], ["N", 0.0, 0.0, 0.0699], ["N", 0.1667, 0.3333, 0.0699], ["N", 0.3333, 0.6667, 0.0699], ["N", 0.3333, 0.1667, 0.0699], ["N", 0.5, 0.5, 0.0699], ["N", 0.6667, 0.8333, 0.0699], ["N", 0.5, 0.0, 0.0699], ["N", 0.6667, 0.3333, 0.0699], ["N", 0.8333, 0.6667, 0.0699], ["N", 0.8333, 0.1667, 0.0699], ["Ga", 0.0, 0.5, 0.1122], ["Ga", 0.1667, 0.8333, 0.1122], ["Ga", 0.0, 0.0, 0.1122], ["Ga", 0.1667, 0.3333, 0.1122], ["Ga", 0.3333, 0.6667, 0.1122], ["Ga", 0.3333, 0.1667, 0.1122], ["Ga", 0.5, 0.5, 0.1122], ["Ga", 0.6667, 0.8333, 0.1122], ["Ga", 0.5, 0.0, 0.1122], ["Ga", 0.6667, 0.3333, 0.1122], ["Ga", 0.8333, 0.6667, 0.1122], ["Ga", 0.8333, 0.1667, 0.1122], ["N", 0.1667, 0.6667, 0.1261], ["N", 0.3333, 1.0, 0.1261], ["N", 0.1667, 0.1667, 0.1261], ["N", 0.3333, 0.5, 0.1261], ["N", 0.5, 0.8333, 0.1261], ["N", 0.5, 0.3333, 0.1261], ["N", 0.6667, 0.6667, 0.1261], ["N", 0.8333, 1.0, 0.1261], ["N", 0.6667, 0.1667, 0.1261], ["N", 0.8333, 0.5, 0.1261], ["N", 0.0, 0.8333, 0.1261], ["N", 1.0, 0.3333, 0.1261], ["Ga", 0.1667, 0.6667, 0.1684], ["Ga", 0.3333, 1.0, 0.1684], ["Ga", 0.1667, 0.1667, 0.1684], ["Ga", 0.3333, 0.5, 0.1684], ["Ga", 0.5, 0.8333, 0.1684], ["Ga", 0.5, 0.3333, 0.1684], ["Ga", 0.6667, 0.6667, 0.1684], ["Ga", 0.8333, 1.0, 0.1684], ["Ga", 0.6667, 0.1667, 0.1684], ["Ga", 0.8333, 0.5, 0.1684], ["Ga", 0.0, 0.8333, 0.1684], ["Ga", 1.0, 0.3333, 0.1684], ["N", 0.0, 0.5, 0.1822], ["N", 0.1667, 0.8333, 0.1822], ["N", 0.0, 0.0, 0.1822], ["N", 0.1667, 0.3333, 0.1822], ["N", 0.3333, 0.6667, 0.1822], ["N", 0.3333, 0.1667, 0.1822], ["N", 0.5, 0.5, 0.1822], ["N", 0.6667, 0.8333, 0.1822], ["N", 0.5, 0.0, 0.1822], ["N", 0.6667, 0.3333, 0.1822], ["N", 0.8333, 0.6667, 0.1822], ["N", 0.8333, 0.1667, 0.1822], ["Ga", 0.0, 0.5, 0.2245], ["Ga", 0.1667, 0.8333, 0.2245], ["Ga", 0.0, 0.0, 0.2245], ["Ga", 0.1667, 0.3333, 0.2245], ["Ga", 0.3333, 0.6667, 0.2245], ["Ga", 0.3333, 0.1667, 0.2245], ["Ga", 0.5, 0.5, 0.2245], ["Ga", 0.6667, 0.8333, 0.2245], ["Ga", 0.5, 0.0, 0.2245], ["Ga", 0.6667, 0.3333, 0.2245], ["Ga", 0.8333, 0.6667, 0.2245], ["Ga", 0.8333, 0.1667, 0.2245], ["N", 0.1667, 0.6667, 0.2383], ["N", 0.3333, 1.0, 0.2383], ["N", 0.1667, 0.1667, 0.2383], ["N", 0.3333, 0.5, 0.2383], ["N", 0.5, 0.8333, 0.2383], ["N", 0.5, 0.3333, 0.2383], ["N", 0.6667, 0.6667, 0.2383], ["N", 0.8333, 1.0, 0.2383], ["N", 0.6667, 0.1667, 0.2383], ["N", 0.8333, 0.5, 0.2383], ["N", 0.0, 0.8333, 0.2383], ["N", 1.0, 0.3333, 0.2383], ["H", 0.3333, 1.0, 0.2603], ["H", 0.1667, 0.1667, 0.2603], ["H", 0.3333, 0.5, 0.2603], ["H", 0.5, 0.8333, 0.2603], ["H", 0.6667, 0.6667, 0.2603], ["H", 0.6667, 0.1667, 0.2603], ["H", 0.8333, 0.5, 0.2603], ["H", 0.0, 0.8333, 0.2603], ["H", 1.0, 0.3333, 0.2603], ["O", 0.1718, 0.3124, 0.8095], ["Ta", 0.836, 0.2627, 0.8588], ["O", 0.1938, 0.6575, 0.6911], ["O", 0.6797, 0.8147, 0.9612], ["O", 0.3314, 0.6671, 0.9628], ["O", 0.9217, 0.1092, 0.6971], ["O", 0.9312, 0.3988, 0.7144], ["O", 0.4886, 0.001, 0.6451], ["O", 0.959, 0.4883, 0.96], ["O", 0.6034, 0.921, 0.7824], ["O", 0.144, 0.7429, 0.8594], ["Ta", 0.3507, 0.8056, 0.9379], ["O", 0.4882, 0.2783, 0.8407], ["Ta", 0.6616, 0.1054, 0.7969], ["O", 0.14, 0.0573, 0.8985], ["O", 0.4366, 0.9715, 0.805], ["Ta", 0.9912, 0.66, 0.937], ["O", 0.7187, 0.4096, 0.7424], ["O", 0.9986, 0.2049, 0.7526], ["O", 0.9935, 0.0398, 0.6452], ["O", 0.3393, 0.3221, 0.9139], ["O", 0.4903, 0.4801, 0.7567], ["Ta", 0.1817, 0.9149, 0.8826], ["O", 0.9299, 0.7828, 0.7973], ["O", 0.1349, 0.9694, 0.7426], ["O", 0.875, 0.2468, 0.8063], ["O", 0.7466, 0.1613, 0.7573], ["Ta", 0.1706, 0.1627, 0.6677], ["O", 0.4216, 0.7318, 0.7431], ["O", 0.7883, 0.2368, 0.8968], ["Ga", 0.8285, 0.0162, 0.6637], ["O", 0.3566, 0.214, 0.9593], ["O", 0.2664, 0.4696, 0.7614], ["O", 0.073, 0.0309, 0.961], ["O", 0.8681, 0.6841, 0.96], ["O", 0.7202, 0.5325, 0.6949], ["O", 0.3838, 0.6582, 0.8034], ["O", 0.35, 0.6421, 0.8625], ["O", 0.1706, 0.3234, 0.9621], ["O", 0.1773, 0.8163, 0.6435], ["Ta", 0.8453, 0.8247, 0.8284], ["O", 0.6979, 0.134, 0.7001], ["O", 0.5638, 0.6508, 0.7038], ["O", 0.3392, 0.6388, 0.6439], ["O", 0.3064, 0.1805, 0.6431], ["Ga", 0.5645, 0.3499, 0.7651], ["O", 0.979, 0.9176, 0.8573], ["O", 0.0361, 0.4853, 0.6457], ["O", 0.6035, 0.57, 0.9123], ["O", 0.778, 0.3911, 0.8456], ["Ta", 0.3545, 0.4287, 0.7922], ["Ta", 0.6674, 0.6329, 0.6698], ["O", 0.4641, 0.1643, 0.6887], ["Ta", 0.1954, 0.5224, 0.6672], ["Ta", 0.8641, 0.5338, 0.7203], ["O", 0.576, 0.2141, 0.7929], ["Ta", 0.1582, 0.8094, 0.6831], ["O", 0.6697, 0.8166, 0.834], ["O", 0.3036, 0.9147, 0.711], ["O", 0.7765, 0.1298, 0.6452], ["O", 0.1763, 0.6384, 0.9132], ["Ta", 0.3102, 0.0911, 0.7174], ["O", 0.786, 0.8851, 0.9028], ["O", 0.9762, 0.6986, 0.6942], ["Ta", 0.5082, 0.3828, 0.9339], ["O", 0.6699, 0.3145, 0.6453], ["O", 0.2586, 0.2292, 0.7037], ["O", 0.168, 0.3296, 0.6491], ["O", 0.8199, 0.6785, 0.6452], ["O", 0.6967, 0.8317, 0.6519], ["O", 0.2733, 0.4741, 0.701], ["O", 0.9243, 0.1386, 0.8602], ["O", 0.2038, 0.9958, 0.7977], ["O", 0.4329, 0.1878, 0.7458], ["Ta", 0.1726, 0.6032, 0.8737], ["O", 0.4815, 0.5118, 0.8254], ["O", 0.6746, 0.4764, 0.7953], ["O", 0.9122, 0.0082, 0.8043], ["O", 0.2229, 0.7806, 0.7747], ["O", 0.7609, 0.6436, 0.8458], ["Ta", 0.7759, 0.3321, 0.9338], ["O", 0.0129, 0.1737, 0.9169], ["Ta", 0.4047, 0.8018, 0.7796], ["Ta", 0.1775, 0.1944, 0.9385], ["O", 0.9649, 0.665, 0.7494], ["O", 0.3722, 0.2688, 0.7921], ["O", 0.603, 0.3022, 0.9139], ["O", 0.0314, 0.4271, 0.8617], ["O", 0.5245, 0.5115, 0.6464], ["Ta", 0.0875, 0.8386, 0.7715], ["O", 0.294, 0.0277, 0.8511], ["O", 0.0231, 0.7852, 0.9062], ["O", 0.6615, 0.3661, 0.9625], ["O", 0.1491, 0.9877, 0.6831], ["O", 0.7965, 0.2061, 0.9585], ["Ta", 0.3784, 0.1114, 0.8154], ["O", 0.4894, 0.7782, 0.9155], ["O", 0.4656, 0.9585, 0.9602], ["O", 0.6776, 0.1109, 0.8384], ["O", 0.3152, 0.9196, 0.9063], ["Ga", 0.4911, 0.6763, 0.8375], ["Ta", 0.9548, 0.0382, 0.8884], ["Ta", 0.4077, 0.5622, 0.7296], ["O", 0.513, 0.5094, 0.9628], ["Ta", 0.9974, 0.1909, 0.7926], ["O", 0.1695, 0.7883, 0.9585], ["Ta", 0.8607, 0.2071, 0.7241], ["Ta", 0.6346, 0.7457, 0.9247], ["O", 0.8785, 0.5039, 0.9122], ["Ta", 0.6017, 0.1545, 0.6676], ["Ta", 0.652, 0.4507, 0.8334]]}, "definitions": "The barrier for holes is the channel's valence edge less the insulator's, and that for electrons is the insulator's conduction edge less the channel's. By our own rule, the glass's valence edge passes over one filled level for every 20 anions, which in oxides usually puts it 0.2 to 0.7 eV under the highest, and with nitrogen can put it further. Its conduction edge passes over up to as many empty levels that are spread over fewer than ten atoms.", "run_times": ["r²SCAN and HSE06 on the channel's crystal (4 atoms): 11 s on 16 vCPUs (Intel Xeon).", "melt, quench and vibrations of the glass with PET-MAD, 6 runs (102 atoms): 1,835 to 2,426 s each on 4 vCPUs (AMD EPYC).", "r²SCAN relaxation of the glass in the DFT code, 6 runs (102 atoms): 229 to 603 s each on 16 vCPUs (AMD EPYC).", "levels of the glass in the DFT code, once with HSE06 and twice with dielectric-dependent PBE0, 6 runs (102 atoms): 253 to 460 s each on 16 vCPUs (AMD EPYC, Intel Xeon).", "melt and quench of the insulator on the channel with PET-MAD, 10 runs (279 atoms): 1,104 to 1,583 s each on 16 vCPUs (AMD EPYC).", "r²SCAN relaxation of the stack in the DFT code, 10 runs (369 atoms): 309 to 1,101 s each on 16 vCPUs (AMD EPYC, Intel Xeon)."]}